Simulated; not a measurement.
{"formula": "K2CuAuBr6", "space_group": "I4/mmm", "property": "relaxed structure and formation energy", "method": {"name": "r²SCAN+rVV10", "program": "dft"}, "notes": ["A learned potential took the relaxation's first steps, and DFT finished it. No distortion of lower symmetry was looked for, except any that an order of spins or orbitals brings, so the crystal may be unstable against one.", "The values with spin–orbit coupling rest on a further run, with no atom moved. All the others leave it out.", "The hull is built from a list of measured and predicted phases of these elements, in the same method. Most of those were relaxed by a learned potential and then loosely by DFT, which in a few left the potential's cell as it was.", "In our tests the cohesive energies of 22 transition metals missed by 0.4 eV per atom on average, and a compound carries its elements' errors in proportion.", "A label such as Br1 counts that element's sites, in the structure's order.", "The formation energy is relative to bcc K, fcc Cu, fcc Au and solid Br₂.", "Our list of phases has no other structure of this formula, so none was compared.", "r²SCAN binds monovalent Cu in halides too weakly against divalent Cu and the metal, by 0.3 to 0.5 eV for each Cu atom in our tests against measurement. So it makes the real CuCl, CuBr and CuI unstable, and halides with less Cu too stable.", "r²SCAN+rVV10 puts Cu's and Ag's filled d levels too high, so such a compound's gap is typically 1 to 2 eV too narrow, and can close."], "caution": "Some of these results are doubtful; see the notes after them.", "values": {"formation_energy_eV_per_atom": -0.971, "energy_above_hull_meV_per_atom": 22, "cohesive_energy_eV_per_atom": 2.84, "band_gap_eV": 0.21, "gap_is_direct": false, "least_direct_gap_eV": 0.29, "density_g_per_cm3": 4.59, "volume_Å3_per_atom": 29.58, "magnetic_order": "none", "formation_energy_with_spin_orbit_eV_per_atom": -0.968, "band_gap_with_spin_orbit_eV": 0.23, "least_direct_gap_with_spin_orbit_eV": 0.31, "dimensions_of_bonding": 3, "is_polar": false, "nearest_neighbours_Å": {"Cu–Br": 2.33, "Au–Br": 2.5, "K–Br": 3.71}, "neighbours": {"K": "12 Br (4 at 3.71 and 8 at 3.77 Å) [KBr₁₂ cuboctahedron]", "Cu": "6 Br (2 at 2.33 and 4 at 2.71 Å, the nearest two 180° apart) [CuBr₆ octahedron, uneven bonds]", "Au": "6 Br (4 at 2.50 and 2 at 3.12 Å) [AuBr₄ square]", "Br1": "1 Cu at 2.33 Å, 1 Au at 3.12 Å (Cu–Br–Au 180°) and 4 K at 3.71 Å", "Br2": "1 Au at 2.50 Å, 1 Cu at 2.71 Å (Au–Br–Cu 180°) and 4 K at 3.77 Å"}, "lowest_mixture_of_other_formulas": [{"formula": "KAuBr3", "space_group": "P2_1/c", "share_of_atoms": 0.5, "formation_energy_eV_per_atom": -0.938, "structure_is_by_analogy": true}, {"formula": "KCuBr3", "space_group": "P2_1/c", "share_of_atoms": 0.5, "formation_energy_eV_per_atom": -1.048, "structure_is_by_analogy": true}], "energy_above_that_mixture_meV_per_atom": 22}, "structure": {"cell": {"a": 7.371, "c": 10.888}, "sites": [["K", "4d", 0, 0.5, 0.25], ["Cu", "2a", 0, 0, 0], ["Au", "2b", 0, 0, 0.5], ["Br", "4e", 0, 0, 0.2135], ["Br", "8h", 0.2604, 0.2604, 0]], "relaxed_in": "r²SCAN+rVV10", "before_relaxation": {"source": "a calculated one from the Open Quantum Materials Database", "space_group": "I4/mmm", "cell": {"a": 7.565, "c": 11.231}, "sites": [["K", "4d", 0, 0.5, 0.25], ["Cu", "2a", 0, 0, 0], ["Au", "2b", 0, 0, 0.5], ["Br", "4e", 0, 0, 0.207], ["Br", "8h", 0.2641, 0.2641, 0]]}}, "notes_on_the_results": {"notes": ["With a gap as narrow as this crystal's, r²SCAN+rVV10 can put the wrong valley lowest, as it does in Ge.", "Through its 6 Br, Cu shares corners with 6 Au. Through its 6 Br, Au shares corners with 6 Cu. That count leaves out K.", "No moments survive from a start with parallel spins.", "The band gap is indirect, from a point near k = (0.35, 0, 0) to a point near k = (0.49, 0, 0). At their nearest, the two edges' k-points lie 0.13 Å⁻¹ apart. The least direct gap lies at a point near k = (0.44, 0, 0). Here k is in the reciprocal axes of the conventional cell.", "Spin–orbit coupling changes the gap by at most a third, and on average narrows the direct gaps by under a third of the least one, so the bands are taken not to be inverted by it."], "on_the_method": {"known_error": "On compounds with a large volume per atom in our tests, it missed measured formation enthalpies by 0.06 eV per atom and volumes by 1.7% on average. Its competing phases and elements may have used any of our builds. Put on one zero, their energies agreed within 0.13 meV per atom in nine of ten, but about one magnetic run in fifty ended in another state."}}, "run_times": {"relaxation_and_ground_state": ["The learned potential PET-MAD, first guess at the structure, which DFT may not use (10 atoms): 20 s on 4 vCPUs (Intel Xeon).", "r²SCAN+rVV10 single point, 5 runs (10 atoms): from 9 s (75 k-points, light settings) to 14 s (75 k-points, spin-polarised, light settings) on 4 vCPUs (AMD EPYC), summing to 61 s.", "r²SCAN+rVV10 relaxation, 2 runs (10 atoms): 5 s (5×5×5 k-mesh, 2 steps) and 7 s (75 k-points, 7 steps) on 16 vCPUs (AMD EPYC).", "r²SCAN+rVV10 single point with band energies (10 atoms, 75 k-points, bands at 63 k-points): 6 s on 16 vCPUs (AMD EPYC).", "r²SCAN+rVV10 single point with band energies, 3 runs (10 atoms, 75 k-points): from 15 s (bands at 10 k-points) to 22 s (bands at 24 k-points) on 4 vCPUs (AMD EPYC), summing to 54 s.", "r²SCAN+rVV10+SOC single point with band energies, 2 runs (10 atoms, 75 k-points): 12 s (bands at 12 k-points) and 18 s (with a search for the band edges over many further k-points) on 16 vCPUs (Intel Xeon).", "Together these used 22 vCPU-minutes."]}}